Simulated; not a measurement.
{"formula": "Si", "crystal": "Si", "space_group": "Fd-3m", "property": "how much a point defect lowers the lattice thermal conductivity", "of": {"defect": "O on Si's site", "site": "8a (0.125, 0.125, 0.125)", "charge": 0, "unpaired_electrons": 0, "guest's_distance_from_that_site_in_r²SCAN_Å": 1.08, "masses_amu": {"O": 16.0, "Si": 28.1}, "1e20_per_cm3_as_percent_of_the_atoms": 0.2}, "series": ["Defects on Si's site in Si, at a charge of 0, as scatterers of heat", "O on Si's site in Si, at each charge, as a scatterer of heat", "O on Si's site in different crystals, at a charge of 0, as a scatterer of heat"], "method": {"programs": "VASP 6.6.1 for the forces, phono3py 4.13 for three-phonon scattering and the Boltzmann equation, FourPhonon 1.3 for four-phonon scattering, and our own scripts for the sum over the three lowest branches, isotope scattering (by Tamura's formula), relaxations, force constants and T-matrix", "steps": ["The defect's spin and starting structure were taken from a separate search of ours in VASP, among several structures. By that search's energies in r²SCAN, set against HSE06's band edges, this is its stable charge for Fermi levels from 0 to 0.89 eV above the valence-band top, in a gap of 1.14 eV.", "It was relaxed in r²SCAN in supercells of 64 and 216 sites, and from r²SCAN's structure in HSE06 and in PBEsol in 64, each at that method's own lattice constants. Since one k-point can distort a defect in the small supercell, r²SCAN relaxed it there with 4 symmetric ones, and the force that one alone then leaves was taken out of the other two methods' relaxations. Its distances and stretching constants are given for the large supercell in r²SCAN, and for the small one in the other two.", "In each of those, force constants were calculated for the guest and its first neighbours, and for any far-moved or spin-bearing atoms and their neighbours, by moves of ±0.02 Å, with symmetry used for equivalent atoms. In r²SCAN's small supercell that was done for the nearest 19 atoms, out to about the second neighbours, and every method takes the outer ones' part from there. HSE06 and PBEsol take the change from the small supercell to the large one from r²SCAN. Further out, to about 11 Å, the change in the force constants comes from the defect's strain and the pure crystal's third-order constants.", "Each phonon's rate of scattering is the T-matrix's, which holds to all orders for one defect in an endless crystal (after Mingo and others, 2010). It's averaged over the defect's orientations, multiplied by the concentration, and added to the phonon's other rates. A rate that is given for a frequency is a weighted mean over the phonons within about 12% of it, each scaled to it as the fourth power (or within about 20% and as the square, for the pure crystal's). So near a sharp resonance it can be far from the rate at that very frequency. Mass and bonds interfere, so their separate parts don't add up to the whole. A resonance here is a frequency at which one scattering channel's phase shift rises through an odd multiple of π/2, where that channel scatters as strongly as it can. It may be sharp or very broad, and is counted only if the shift goes on by at least 0.1π before it falls back. The shifts are found with the crystal's spectrum smoothed over about 0.2% of its highest frequency, so a resonance that needs a sharper feature of that spectrum, such as a flat band's edge, isn't counted. In 200 tests on coarser grids of frequencies and wavevectors, 96% gave the same result within 3%. In the others the lowest resonance moved by up to 60%, or was found on only one grid.", "The pure crystal was relaxed in each method, at 0 K and with no thermal expansion. HSE06's was relaxed in r²SCAN with the hybrid's change in the forces and stress added, as found in a supercell of 64 atoms.", "Its harmonic force constants come from moving each atom by ±0.02 Å, in r²SCAN in a supercell of 216 atoms. HSE06's and PBEsol's are those, plus the method's own difference from r²SCAN in 64 atoms. Each supercell has one k-point, away from Γ, and a cutoff of 420 eV.", "Its third- and fourth-order constants were fitted to the forces in small, randomly shaken supercells, in r²SCAN and in PBEsol. HSE06 has no fit of its own. It takes r²SCAN's, with the third order multiplied by 1.02, the ratio of the two methods' cubic forces in one shaken supercell.", "The conductivity is the lattice's alone, with three-phonon, four-phonon and natural isotope scattering, and is a mean over directions unless one is named. Relaxation times were summed over a mesh of 29,791 wavevectors, except in the three lowest branches, which our own script summed over 6,000 distinct ones that crowd towards Γ. There the three- and four-phonon rates are interpolated, with the three-phonon ones near Γ calculated on meshes two and four times as fine. For longer waves than were calculated, both are taken to fall as the square of the frequency. What the full solution of the Boltzmann equation adds to the relaxation times' result was taken from a mesh of 9,261 wavevectors, and the tunnelling between branches was added."], "known_error": "This method missed our pass mark against measurements at 300 K. For 11 impurities that give few free carriers, r²SCAN's added thermal resistivity is typically off by a factor of 1.6, either way, where the mark was 1.5. The worst three are off by 2.5 to 3, and the conductivity itself typically by 22%. Of 21 pairs of their samples that differ clearly, 15 are in the right order. A twelfth impurity gave no result. The change in the force constants is cut off beyond the nearest atoms, in every method alike. Against r²SCAN's own forces for a frozen sound wave, on ten dopants, that put the bonds' part of the scattering off by about 10% in the middle of the acoustic band, and by a typical factor of 1.5 (2.7 at worst) at the lowest frequencies tested, either way. Against published calculations of 12 defects, r²SCAN's added resistivity is within 40% for nine. For three shallow dopants it's about two to four times smaller than theirs, which we haven't explained."}, "results": {"r²SCAN": {"mean_conductivity_at_300_K_W_per_m_K": {"pure": 159, "1e17 per cm³": 158, "1e18 per cm³": 149, "1e19 per cm³": 113, "1e20 per cm³": 47.8, "1e21 per cm³": 13.4}, "defects_per_cm3_that_lower_it_by": {"a tenth": 1.9e+18, "half": 3.2e+19}, "with_1e20_defects_per_cm3": {"fall_at_300_K_percent": 70, "added_thermal_resistivity_at_300_K_m_K_per_kW": 15, "conductivity_at_300_K_with_part_of_the_scattering_W_per_m_K": {"the change of mass alone": 147, "the change of the bonds alone": 46.8}, "other_conductivities_W_per_m_K": {"at 200 K": {"pure": 285, "with_defects": 62.8}, "at 400 K": {"pure": 110, "with_defects": 40.1}, "at 600 K": {"pure": 67.1, "with_defects": 30.7}, "with boundaries that limit free paths to 20 nm, at 300 K": {"pure": 17.9, "with_defects": 11.9}, "with boundaries that limit free paths to 100 nm, at 300 K": {"pure": 46.2, "with_defects": 20.0}, "with boundaries that limit free paths to 1000 nm, at 300 K": {"pure": 95.0, "with_defects": 27.4}}, "below_which_half_of_the_heat_is_carried_by_relaxation_times_at_300_K": {"frequency_THz": {"pure": 3.1}, "free_path_nm": {"pure": 370}}, "mean_scattering_rates_of_phonons_at_300_K_per_ns": {"1 THz": {"by_the_defects": 0.9, "by_their_mass_alone": 0.0048, "by_their_bonds_alone": 0.9, "in_the_pure_crystal": 0.95}, "1.5 THz": {"by_the_defects": 9.6, "by_their_mass_alone": 0.025, "by_their_bonds_alone": 9.8, "in_the_pure_crystal": 2.5}, "2 THz": {"by_the_defects": 180, "by_their_mass_alone": 0.084, "by_their_bonds_alone": 190, "in_the_pure_crystal": 5.5}, "3 THz": {"by_the_defects": 59, "by_their_mass_alone": 0.58, "by_their_bonds_alone": 99, "in_the_pure_crystal": 14}, "4 THz": {"by_the_defects": 120, "by_their_mass_alone": 3.6, "by_their_bonds_alone": 130, "in_the_pure_crystal": 41}, "6 THz": {"by_the_defects": 150, "by_their_mass_alone": 12, "by_their_bonds_alone": 150, "in_the_pure_crystal": 53}}}, "lowest_resonance": {"frequency_THz": 2.2}, "the_guest's_neighbours": [{"to": "2 Si", "distance_Å": 1.69, "stretching_constant_eV_per_Å2": 16.0}, {"to": "2 Si", "distance_Å": 3.02, "stretching_constant_eV_per_Å2": 0.2}], "Si's_neighbours_in_the_pure_crystal": [{"to": "4 Si", "distance_Å": 2.36, "stretching_constant_eV_per_Å2": 7.8}], "principal_stiffnesses_against_moving_that_atom_alone_eV_per_Å2": {"O": [2.7, 5.1, 34.3], "Si in the pure crystal": [13.8, 13.8, 13.8]}}, "HSE06": {"mean_conductivity_at_300_K_W_per_m_K": {"pure": 167, "1e17 per cm³": 166, "1e18 per cm³": 156, "1e19 per cm³": 117, "1e20 per cm³": 49.6, "1e21 per cm³": 14.0}, "defects_per_cm3_that_lower_it_by": {"a tenth": 1.7e+18, "half": 3.1e+19}, "with_1e20_defects_per_cm3": {"fall_at_300_K_percent": 70, "added_thermal_resistivity_at_300_K_m_K_per_kW": 14, "conductivity_at_300_K_with_part_of_the_scattering_W_per_m_K": {"the change of mass alone": 155, "the change of the bonds alone": 48.5}, "other_conductivities_W_per_m_K": {"at 200 K": {"pure": 302, "with_defects": 65.6}, "at 400 K": {"pure": 116, "with_defects": 41.6}, "at 600 K": {"pure": 70.9, "with_defects": 31.9}, "with boundaries that limit free paths to 20 nm, at 300 K": {"pure": 18.1, "with_defects": 11.8}, "with boundaries that limit free paths to 100 nm, at 300 K": {"pure": 46.6, "with_defects": 20.0}, "with boundaries that limit free paths to 1000 nm, at 300 K": {"pure": 97.0, "with_defects": 27.6}}, "below_which_half_of_the_heat_is_carried_by_relaxation_times_at_300_K": {"frequency_THz": {"pure": 3.0}, "free_path_nm": {"pure": 440}}, "mean_scattering_rates_of_phonons_at_300_K_per_ns": {"1 THz": {"by_the_defects": 0.82, "by_their_mass_alone": 0.0047, "by_their_bonds_alone": 0.82, "in_the_pure_crystal": 0.88}, "1.5 THz": {"by_the_defects": 9.5, "by_their_mass_alone": 0.025, "by_their_bonds_alone": 9.6, "in_the_pure_crystal": 2.3}, "2 THz": {"by_the_defects": 220, "by_their_mass_alone": 0.083, "by_their_bonds_alone": 230, "in_the_pure_crystal": 5.0}, "3 THz": {"by_the_defects": 54, "by_their_mass_alone": 0.57, "by_their_bonds_alone": 91, "in_the_pure_crystal": 13}, "4 THz": {"by_the_defects": 120, "by_their_mass_alone": 3.6, "by_their_bonds_alone": 130, "in_the_pure_crystal": 39}, "6 THz": {"by_the_defects": 150, "by_their_mass_alone": 12, "by_their_bonds_alone": 160, "in_the_pure_crystal": 56}}}, "lowest_resonance": {"frequency_THz": 2.1}, "the_guest's_neighbours": [{"to": "2 Si", "distance_Å": 1.69, "stretching_constant_eV_per_Å2": 15.7}, {"to": "2 Si", "distance_Å": 3.0, "stretching_constant_eV_per_Å2": 0.2}], "Si's_neighbours_in_the_pure_crystal": [{"to": "4 Si", "distance_Å": 2.35, "stretching_constant_eV_per_Å2": 8.1}], "principal_stiffnesses_against_moving_that_atom_alone_eV_per_Å2": {"O": [2.8, 5.5, 34.9], "Si in the pure crystal": [14.3, 14.3, 14.3]}}, "PBEsol": {"mean_conductivity_at_300_K_W_per_m_K": {"pure": 127, "1e17 per cm³": 126, "1e18 per cm³": 117, "1e19 per cm³": 86.9, "1e20 per cm³": 37.9, "1e21 per cm³": 10.8}, "defects_per_cm3_that_lower_it_by": {"a tenth": 1.4e+18, "half": 3e+19}, "with_1e20_defects_per_cm3": {"fall_at_300_K_percent": 70, "added_thermal_resistivity_at_300_K_m_K_per_kW": 19, "conductivity_at_300_K_with_part_of_the_scattering_W_per_m_K": {"the change of mass alone": 120, "the change of the bonds alone": 37.3}, "other_conductivities_W_per_m_K": {"at 200 K": {"pure": 231, "with_defects": 49.9}, "at 400 K": {"pure": 87.3, "with_defects": 31.6}, "at 600 K": {"pure": 52.9, "with_defects": 24.0}, "with boundaries that limit free paths to 20 nm, at 300 K": {"pure": 15.3, "with_defects": 10.2}, "with boundaries that limit free paths to 100 nm, at 300 K": {"pure": 36.2, "with_defects": 16.5}, "with boundaries that limit free paths to 1000 nm, at 300 K": {"pure": 73.1, "with_defects": 22.1}}, "below_which_half_of_the_heat_is_carried_by_relaxation_times_at_300_K": {"frequency_THz": {"pure": 2.6}, "free_path_nm": {"pure": 540}}, "mean_scattering_rates_of_phonons_at_300_K_per_ns": {"1 THz": {"by_the_defects": 1.7, "by_their_mass_alone": 0.0059, "by_their_bonds_alone": 1.7, "in_the_pure_crystal": 1.1}, "1.5 THz": {"by_the_defects": 38, "by_their_mass_alone": 0.031, "by_their_bonds_alone": 39, "in_the_pure_crystal": 2.8}, "2 THz": {"by_the_defects": 200, "by_their_mass_alone": 0.11, "by_their_bonds_alone": 200, "in_the_pure_crystal": 6.3}, "3 THz": {"by_the_defects": 100, "by_their_mass_alone": 1.1, "by_their_bonds_alone": 130, "in_the_pure_crystal": 21}, "4 THz": {"by_the_defects": 120, "by_their_mass_alone": 6.2, "by_their_bonds_alone": 120, "in_the_pure_crystal": 66}, "6 THz": {"by_the_defects": 130, "by_their_mass_alone": 16, "by_their_bonds_alone": 120, "in_the_pure_crystal": 84}}}, "lowest_resonance": {"frequency_THz": 1.8}, "the_guest's_neighbours": [{"to": "2 Si", "distance_Å": 1.7, "stretching_constant_eV_per_Å2": 14.4}, {"to": "2 Si", "distance_Å": 2.95, "stretching_constant_eV_per_Å2": 0.1}], "Si's_neighbours_in_the_pure_crystal": [{"to": "4 Si", "distance_Å": 2.35, "stretching_constant_eV_per_Å2": 7.7}], "principal_stiffnesses_against_moving_that_atom_alone_eV_per_Å2": {"O": [2.1, 4.2, 31.8], "Si in the pure crystal": [13.1, 13.1, 13.1]}}}, "agreement": "At 300 K, 1e20 of these defects per cm³ lower the mean conductivity by 70% in r²SCAN, 70% in HSE06 and 70% in PBEsol. So the methods roughly agree on the added resistivity, whose largest value is 1.31 times the smallest. Beside that of the Si that it replaces, the guest's mean stiffness is 2% higher in r²SCAN, 1% higher in HSE06 and 3% lower in PBEsol. In every method the change of the bonds alone scatters more than that of mass. The lowest resonance is at 2.2 THz in r²SCAN, 2.1 THz in HSE06 and 1.8 THz in PBEsol.", "structure": {"host": {"cell_in_Å": {"r²SCAN": {"a": 5.44}, "HSE06": {"a": 5.432}, "PBEsol": {"a": 5.436}}, "sites_in_r²SCAN": [["Si", "8a", 0.125, 0.125, 0.125]], "origin_choice": 2, "starting_structure": "a measured one from the Crystallography Open Database"}, "the_guest's_place_in_r²SCAN_as_fractions_of_the_cell": [0.125, 0.125, 0.927], "nearby_atoms_in_r²SCAN_in_Å_from_the_guest_with_x_along_a_and_y_in_the_plane_of_a_and_b": [["O", 0.0, 0.0, 0.0], ["Si", 1.15, 1.15, -0.44], ["Si", -1.15, -1.15, -0.44], ["Si", -1.16, 1.16, 2.54], ["Si", 1.16, -1.16, 2.55], ["Si", 0.03, -2.73, -1.7], ["Si", 2.73, -0.03, -1.7], ["Si", -0.03, 2.73, -1.71], ["Si", -2.73, 0.03, -1.71], ["Si", 1.39, -1.39, -3.07], ["Si", -1.39, 1.39, -3.07], ["Si", -2.55, -2.55, 1.05], ["Si", 2.55, 2.55, 1.05], ["Si", -2.57, 2.57, 1.12], ["Si", 2.57, -2.57, 1.12]]}, "notes": {"on all the methods": ["These values are for this defect alone, spread at random, with no clusters or precipitates. The higher concentrations may be far more than the crystal can dissolve.", "In r²SCAN the guest has moved 1.1 Å off the site of the Si that it replaces, so it isn't a plain substitution, and is more like an interstitial beside a vacancy.", "Spin–orbit coupling is left out.", "In r²SCAN, the added resistivity at 1e20 per cm³ changes by 2.8% without the finest mesh of wavevectors, by relaxation times, and by 1.2% if the second neighbours' own force constants come from the strain alone.", "In the small supercell, one k-point leaves a force of up to 0.11 eV/Å in r²SCAN on the structure that was relaxed with several. So the defect feels its periodic images strongly there, and the other methods' differences from r²SCAN are less sure.", "The pure crystal's own force constants and scattering rates were calculated once beforehand, in 83 core-hours, which the runs below leave out."], "on PBEsol": ["An atom beside the defect is held so loosely that it would move by 0.16 Å (root mean square) along its softest direction at 300 K, against 0.08 Å in the pure crystal. Harmonic force constants describe that poorly, so these values are rough.", "Left free, it lost some of the symmetry of r²SCAN's structure in the small supercell, but gained under 1 meV by that. The single k-point lacks that symmetry too and is the likely cause, so it was relaxed again with the symmetry held, and that is the structure used."]}, "run_times": ["r²SCAN relaxation in VASP, 2 runs (64 to 216 atoms): 423 to 1,392 s each on 32 vCPUs (AMD EPYC, Intel Xeon).", "r²SCAN relaxation in VASP (64 atoms): 56 s on 16 vCPUs (AMD EPYC).", "r²SCAN force constants in VASP (64 atoms): 1,136 s on 16 vCPUs (AMD EPYC).", "the change in the force constants, and the supercell's stability, 4 runs: 1 to 2 s each on 4 vCPUs (AMD EPYC).", "r²SCAN force constants in VASP, 3 runs (216 atoms): 1,097 to 1,650 s each on 32 vCPUs (AMD EPYC, Intel Xeon).", "the change in the force constants, matched between the supercells, 3 runs: 1 to 2 s each on 4 vCPUs (Intel Xeon).", "the T-matrix, and the Boltzmann equation in phono3py, 3 runs: 295 to 342 s each on 16 vCPUs (Intel Xeon).", "the scattering's phase shifts, for any resonances, 3 runs: 75 to 88 s each on 16 vCPUs (AMD EPYC, Intel Xeon).", "HSE06 relaxation in VASP (64 atoms): 510 s on 16 vCPUs (AMD EPYC).", "HSE06 force constants in VASP (64 atoms): 2,032 s on 16 vCPUs (Intel Xeon).", "PBEsol relaxation in VASP, 2 runs (64 atoms): 71 to 117 s each on 16 vCPUs (AMD EPYC, Intel Xeon).", "PBEsol force constants in VASP (64 atoms): 420 s on 16 vCPUs (AMD EPYC)."]}